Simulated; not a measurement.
{"what": "Modifying a surface, as before an etch: O replaced by 2 F, on fluorinated MgO(111), with 13.1 bridging F per nm²", "coverage": "1 exchange in the cell, which is 1.1 per nm², or 1/12 for each (1×1) cell of the unreconstructed face", "series": "The coverage changes, through 1, 2, 3, 4 and 6 in the cell.", "method": "Plane-wave PAW DFT in our DFT code, with a smooth cutoff centred on 570 eV, a Γ-centred 2×2 mesh, a dipole correction, and Gaussian smearing of 0.02 eV, extrapolated to zero. Slabs and gases were relaxed in r²SCAN+rVV10. RPBE, rev-vdW-DF2 and HSE06 are single points on the r²SCAN+rVV10 structures and lattice, and of those only rev-vdW-DF2 has dispersion. The cell keeps the untreated lattice, so a modified layer can be strained. Energies have no zero-point, thermal or spin–orbit terms, and none is a barrier. Each slab's energy had a search for lower electronic states, spin-polarised ones included (a lighter one in HSE06). Each gas is the lowest of a few shapes, in each functional's own lowest spin, which needn't be the measured ground state.", "starting_surface": "Mg₃₆F₂₄O₂₄, over 91.5 Å². The slab was cut from the bulk crystal, with 3 layers of Mg, of which the lowest is held. Its outer plane is of F. Its back has the same ending, which is held too.", "search": "Basin hopping with short anneals, on the learned potentials PET-MAD-XS and PET-MAD-S (1.6), which have no spin, tried 5,261 structures, with the added atoms on the surface, in its bonds and beneath it. The surface's own atoms could move, but none was added or lost beyond the exchange, which fixes only the net composition. A structure didn't count if a molecule had come off, if two like added atoms had bonded, if one lay among the held atoms, or if it stood over 6 Å above the starting top. DFT calculated 9 of them and relaxed 3, with PET-MAD-S choosing the optimiser's steps. The lowest in this cell needn't be the real surface's form, nor one that it can reach.", "known_errors": "This surface's values haven't been checked against measurements. On elemental metals, r²SCAN+rVV10 overbound 14 measured adatoms by a mean 12% of their bonds (0.41 eV), and RPBE erred by 5%. Against nine measured enthalpies of reactions among main-group gases, the bare electronic energies were off by a mean 2% (0.16 eV) in r²SCAN+rVV10, 8% in RPBE, 5% in rev-vdW-DF2 and 2% in HSE06. Against four of tungsten's fluorides, which also lack spin–orbit coupling, r²SCAN+rVV10 overbound by a mean 7% (0.9 eV). Removal energies haven't been checked against measurements, and aren't etch rates. They can jump by several eV between coverages, with how well the hole heals. Of about 1,600 whose remaining atoms another calculation also reached, a fifth were over 10% lower with the rest in its lowest known form. RPBE's removal energies can be far below the others'. In one test each on Si, TiN and HfO₂, relaxing the slabs in RPBE at its own volume raised them by 1, 5 and 19% (up to 0.65 eV), which closed under a fifth of that difference. A second search, twice as hard and from another seed, ended over 0.05 eV a cell above or below the first in 3 of 78 plain overlayers, and in 33 of 76 rebuilt layers. Those 33 differed by a median 3% of the mean reaction energy (0.04 eV), and four by over 10%. On the same structures and one k-point, VASP differed from our DFT code by a mean 0.7% in both 173 reaction energies (0.01 eV) and 100 removal energies (0.03 eV). Lower structures can still have been missed. A rebuilt layer's shift of levels depends on the structure that its search ended in, which all the methods share. In 76 such layers a second search moved it by a mean 22% (0.24 eV) in r²SCAN+rVV10, and by up to 2 eV, with a change of sign. It moved 78 plain overlayers' shifts by a mean 4%, and seven of those by 0.05 to 0.5 eV.", "lowest_structure_in_r²SCAN+rVV10": "Back bonds broken in the cell, besides those of the atoms that were exchanged: 2. Added atoms that lie beneath a neighbour: 1. Atoms other than H, N, O, S and halogens that lie over 1.2 Å from the starting places that they best match: 1 Mg (up to 2.0 Å; 1 lifted by over 1.5 Å, and at most 2.0).", "reaction_energies_eV (negative is downhill)": [{"reaction": "O(surface) + 2 HF(g) → 2 F(surface) + H₂O(g)", "mean_from_the_starting_surface": {"r²SCAN+rVV10": -0.11, "RPBE": -0.49, "rev-vdW-DF2": -0.24, "HSE06": -0.17}, "methods_on_its_sign": "they agree"}, {"reaction": "O(surface) + F₂(g) → 2 F(surface) + 1/2 O₂(g)", "mean_from_the_starting_surface": {"r²SCAN+rVV10": -3.25, "RPBE": -3.52, "rev-vdW-DF2": -3.24, "HSE06": -3.37}, "methods_on_its_sign": "they agree"}], "taking_off_an_atom": {"about": "The energy to take one atom of the surface into the gas, alone or with ligands from within 5 Å. PET-MAD-S ranked up to 12 unlike atoms that have enough within that reach, mostly with only their own and the nearest others, and DFT relaxed what the easiest of those left behind. That had no further search, so each value is an upper bound on its reaction's energy in this cell. A lone atom was taken from a modified site. Bonds and moves are net changes, since a like atom can drop into the hole. Only these products were tried.", "from_this_surface": [{"leaves_as": "MgF₂(g)", "its_unpaired_electrons_in_r²SCAN+rVV10": 0, "energy_eV": {"r²SCAN+rVV10": 4.4, "RPBE": 3.28, "rev-vdW-DF2": 3.95, "HSE06": 3.87}, "methods_on_the_sign": "they agree", "bonds_cut": {"Mg–F": 4}, "its_ligands": "It had 2 of its 2 ligands already.", "atoms_tried": 5, "largest_move_of_the_rest_Å": 0.16}]}, "the_modified_layer": {"about": "All in r²SCAN+rVV10, as means over each group. For the surface's own atoms, two numbers are the values before and after the modification. Bonds are judged by distance. A back bond joins two of the starting surface's atoms, other than H and terminal groups, and counts as broken once it's 25% longer or another atom has gone into it. ICOHP (more negative for a stronger covalent bond, and not a bond energy) and the bond order ICOBI come from our DFT code's own, still provisional projection, and compare only between bonds of the same elements. Bader's charges are left out where their basins are in doubt. Löwdin's depend on the projection, and show only trends.", "added_atoms": [{"atoms": "1 F, bonded to 5 Mg, with at least one of those over 0.6 Å above it", "height_over_those_Å": 0.17, "Bader_charge_e": -0.94, "Löwdin_charge_e": -0.76, "F–Mg": {"length_Å": 2.153, "range_Å": [2.07, 2.18], "ICOHP_eV": -0.86, "ICOBI": 0.07}}, {"atoms": "1 F, bonded to 1 Mg", "height_over_those_Å": 1.75, "Bader_charge_e": -0.89, "Löwdin_charge_e": -0.81, "F–Mg": {"length_Å": 1.75, "ICOHP_eV": -2.25, "ICOBI": 0.26}}], "lowest_and_highest_added_atom_over_the_starting_top_Å": [-2.24, 2.79], "mean_distance_to_the_nearest_like_added_atom_Å": {"F": 5.32}, "the_surface's_atoms": [{"atoms": "5 Mg, bonded to 1 F of the added atoms", "rise_Å": 0.01, "Bader_charge_e": [1.75, 1.76], "change_of_Löwdin_charge_e": 0.01, "back_bonds_an_atom": {"before": 6.0, "kept": 5.0, "lost_in_the_exchange": 1.0}, "kept_back_bonds": {"to": "F, O", "length_Å": [2.066, 2.044], "ICOHP_eV": [-1.36, -1.42], "ICOBI": [0.131, 0.14]}}, {"atoms": "1 lifted Mg, bonded to 1 F of the added atoms", "rise_Å": 2.0, "Bader_charge_e": [1.76, 1.78], "change_of_Löwdin_charge_e": 0.1, "back_bonds_an_atom": {"before": 6.0, "kept": 3.0, "broken": 2.0, "lost_in_the_exchange": 1.0}, "kept_back_bonds": {"to": "F", "length_Å": [1.964, 1.954], "ICOHP_eV": [-1.32, -1.22], "ICOBI": [0.106, 0.104]}}], "broken_back_bonds_in_the_cell": 2}, "levels_eV": {"about": "The edges are the highest filled and lowest empty levels on the mesh, from the vacuum over the top face. The whole slab's are often states of its untreated back, so the upper half's take only levels with a third or more of their weight above about the starting slab's middle, and can jump by 1 eV or more as a level crosses that share. They are a thin slab's, which may be surface states, and aren't the bulk's ionisation energy or electron affinity.", "edges": {"r²SCAN+rVV10": {"before": {"whole_slab": [-8.13, -1.89], "upper_half": [-8.13, -1.89]}, "after": {"whole_slab": [-8.51, -3.19], "upper_half": [-8.51, -3.19]}}, "HSE06": {"before": {"whole_slab": [-8.96, -1.81], "upper_half": [-8.96, -1.81]}, "after": {"whole_slab": [-9.64, -3.1], "upper_half": [-9.64, -3.1]}}}, "rise_of_the_vacuum_level_over_the_held_atoms'_potential": {"r²SCAN+rVV10": 1.22, "RPBE": 1.2, "rev-vdW-DF2": 1.19, "HSE06": 1.22}}, "other_structures": {"others_that_r²SCAN+rVV10_relaxed_to_within_0.01_to_0.2_eV_a_cell": 0, "some_with_other_sites_or_bonds (which needn't be the next lowest)": [{"r²SCAN+rVV10_energy_above_this_one_eV_a_cell": 0.22, "added_atoms": "1 F bonded to 2 Mg; 1 F bonded to 4 Mg, with at least one of those over 0.6 Å above it. Broken bonds of the surface's own: 4."}, {"r²SCAN+rVV10_energy_above_this_one_eV_a_cell": 1.32, "added_atoms": "2 F bonded to 3 Mg. Broken bonds of the surface's own: 0."}]}, "structure": {"about": "Relaxed in r²SCAN+rVV10, in Cartesian Å, and without its 24 deepest atoms.", "cell": [[10.276, 0.0, 0.0], [-5.138, 8.899, 0.0], [0.0, 0.0, 26.0]], "added": ["F 4.32 7.36 11.57", "F 5.19 5.85 6.54"], "others": ["Mg 4.28 7.42 9.82", "F 8.56 0.00 8.88", "F 5.97 7.38 8.84", "F 3.47 5.93 8.84", "F 3.42 2.93 8.80", "F -1.68 5.93 8.80", "F 0.84 1.46 8.79", "F 0.88 7.42 8.79", "F -1.76 8.87 8.76", "F 0.90 4.48 8.76", "F -1.69 2.94 8.76", "F 6.01 1.46 8.76", "F 5.97 4.49 8.75", "Mg -3.37 5.95 7.88", "Mg 4.24 4.41 7.88", "Mg 1.70 2.95 7.83", "Mg -0.84 7.42 7.83", "Mg 4.28 1.45 7.83", "Mg -0.83 4.44 7.83", "Mg 6.86 2.95 7.83", "Mg 9.43 1.41 7.79", "Mg 1.77 8.85 7.79", "Mg 1.77 5.98 7.79", "Mg -3.49 8.87 7.79", "O 2.61 4.48 6.62", "O -2.61 7.39 6.62", "O 7.68 4.46 6.61", "O 5.14 2.99 6.61", "O 7.71 1.47 6.61", "O -0.02 8.90 6.60", "O 0.01 2.99 6.60", "O 2.58 1.50 6.60", "O -0.02 5.93 6.60", "O 2.48 7.40 6.52", "O 0.06 0.07 6.52", "Mg 3.45 8.86 5.45", "Mg -1.72 5.93 5.40", "Mg 3.43 2.97 5.40", "Mg 6.00 1.46 5.39", "Mg -1.70 2.95 5.39", "Mg 3.42 0.01 5.39", "Mg 0.85 4.46 5.39", "Mg 3.35 5.97 5.38", "Mg -4.28 7.50 5.38", "Mg 0.86 1.51 5.38", "Mg 0.83 7.42 5.38", "Mg 6.03 4.39 5.35", "O 4.29 4.47 4.20", "O 6.83 5.93 4.20", "O 4.29 7.40 4.20", "O 4.28 1.49 4.18", "O -0.87 4.45 4.18", "O -0.87 7.42 4.18", "O 1.72 2.98 4.18", "O 6.85 2.96 4.18", "O -0.86 1.49 4.16", "O 6.84 0.00 4.16", "O 1.70 5.92 4.16", "O 1.73 0.01 4.16"]}, "run_times": ["r²SCAN+rVV10 relaxation of the starting surface in our DFT code, with other functionals' single points (84 atoms): 202 s on 16 vCPUs (AMD EPYC).", "r²SCAN+rVV10 relaxations of a gas in our DFT code, with other functionals' single points, 5 runs (2 to 3 atoms): 143 to 1,851 s each on 8 vCPUs (AMD EPYC, Intel Xeon).", "relaxations with the treatment undone, on the learned potential PET-MAD-S (1.6): 93 s on 16 vCPUs (Intel Xeon).", "HSE06 single points in our DFT code, from r²SCAN+rVV10's states, 2 runs (84 to 85 atoms): 457 to 1,167 s each on 32 vCPUs (AMD EPYC, Intel Xeon).", "basin hopping on the learned potentials PET-MAD-XS and PET-MAD-S (1.6), 2 runs (85 atoms): 989 to 1,080 s each on 16 vCPUs (AMD EPYC).", "r²SCAN+rVV10 relaxations of a coverage's candidates in our DFT code, with other functionals' single points (85 atoms): 809 s on 16 vCPUs (Intel Xeon).", "r²SCAN+rVV10 relaxations of the surfaces that products leave behind, in our DFT code, with other functionals' single points (82 atoms): 301 s on 16 vCPUs (AMD EPYC)."]}